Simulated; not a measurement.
{"series": "Wet etching of In(OH)₂(H₂O)–PH₂, with no further water molecules", "what_changes": "the etchant", "about": "These values are gathered from the members' own records, and the series may have further members that aren't given here. A pair of members is compared in the methods that have both. The methods disagree on it if two put it in opposite orders, each by more than any stated margin, and it's otherwise too close to tell if one is within that margin. Signs are counted likewise. A percentage is null where the mean size is within the margin. Agreement between methods doesn't show that they're right.", "quantities": [{"quantity": "the free-energy barrier at 25 °C, in kJ/mol, as the largest rise from the separate reactants, their complex or an intermediate", "methods_and_checks": ["Each cluster is a free molecule, whose name gives the bond that breaks after a dash, or as atoms 1 and 2 of its SMILES, and one step's rate isn't a film's etch rate. The functionals' values are def2-TZVPD single points by PySCF 2.15.1, in SMD water unless another continuum is named, on B3LYP-D4's structures, which a learned potential proposed, and with B3LYP-D4's vibrations. Any CCSD(T) is Psi4 1.11's DLPNO, with MP2's correction to the basis limit and ωB97M-V's solvation. The separate reactants are the cluster alone, and the etchant with its waters, each at 1 mol/L but for water, which is pure. Every method's barrier is along the path whose top is the lowest found by ωB97M-V, though it may start from a minimum beside that path, and every method's highest free energy is on that same path, which needn't be the lowest by the other methods. These calculations missed their check against measurements. ωB97M-V's barriers are 13 kJ/mol (17%) off on average for molecules in water, and order 49 of 53 clearly different pairs rightly, but its differences are about as far off as the measured ones are large. Against films' etch rates it's 27 kJ/mol (30%) off for Si, Ge and their compounds, and 44 (54%) too low for metals' oxides. It orders only 24 of 35 clear pairs of films rightly, and wrongly makes nitride faster than silica in dilute HF, and Ge slower than Si in H₂O₂.", "A metal starts with at most four neighbours here, fewer than it has in many solids, and so may react far more easily than its film. Its levels include its uptake of water, which is taken to be fast, so they aren't like for like with a nonmetal's. It can take up only the case's own few waters, which it shares with any second metal, so it may still have too few.", {"for": ["OH⁻", "H₃O⁺ (hydrolysis)"], "about": "The continuum alone hydrates a small ion too weakly, so with few waters the separate reactants lie too high, by tens of kJ/mol where there are none, and the levels above them are too low. The barrier can still be much higher, with so little water to carry a proton or hydrate the group that leaves."}, {"for": ["OH⁻", "H₃O⁺ (hydrolysis)"], "about": "Water's own path also runs in such a bath, so a barrier above water's doesn't mean that this etchant slows the step."}, {"for": ["H₂O₂, as an oxidant"], "about": "In our oxidations by peroxides, ωB97M-V is on average 14 kJ/mol (about 12% of the barrier) above CCSD(T) at 100 highest saddles whose O–O is over 1.7 Å, by up to 49, but on average level with it at 292 shorter ones. So a barrier with a long O–O is probably too high, and its choice between two mechanisms with unlike O–O lengths is unreliable."}, {"for": ["H₂O₂, as an oxidant"], "about": "The products' complex is the lowest oxidised form that was found, which may lie further steps beyond the last saddle."}], "members": [{"member": "water", "note": "Hydrolysis.", "ωB97M-V": 109.8, "PBE0-D3(BJ)": 91.9, "r²SCAN-D4": 87.0, "LC-ωPBE-D3(BJ)": 94.0, "CCSD(T)": 113.5, "ωB97M-V in C-PCM": 106.4}, {"member": "OH⁻", "note": "Hydrolysis.", "ωB97M-V": 104.9, "PBE0-D3(BJ)": 104.2, "r²SCAN-D4": 100.0, "LC-ωPBE-D3(BJ)": 105.7, "CCSD(T)": 106.0, "ωB97M-V in C-PCM": 110.6}, {"member": "H₃O⁺ (hydrolysis)", "note": "Hydrolysis.", "ωB97M-V": 117.0, "PBE0-D3(BJ)": 96.9, "r²SCAN-D4": 97.7, "LC-ωPBE-D3(BJ)": 98.0, "CCSD(T)": 117.5, "ωB97M-V in C-PCM": 121.2}, {"member": "HF", "note": "Binding first.", "ωB97M-V": 110.3, "PBE0-D3(BJ)": 91.9, "r²SCAN-D4": 95.0, "LC-ωPBE-D3(BJ)": 91.2, "CCSD(T)": 111.9, "ωB97M-V in C-PCM": 121.6}, {"member": "H₂O₂, as an oxidant", "note": "Oxidation in several steps. Its record lists a doubt.", "ωB97M-V": 129.6, "PBE0-D3(BJ)": 113.1, "LC-ωPBE-D3(BJ)": 144.1, "CCSD(T)": 114.6, "ωB97M-V in C-PCM": 121.7}]}, {"quantity": "the path's highest free energy above the separate reactants at 25 °C, in kJ/mol", "methods_and_checks": ["Each cluster is a free molecule, whose name gives the bond that breaks after a dash, or as atoms 1 and 2 of its SMILES, and one step's rate isn't a film's etch rate. The functionals' values are def2-TZVPD single points by PySCF 2.15.1, in SMD water unless another continuum is named, on B3LYP-D4's structures, which a learned potential proposed, and with B3LYP-D4's vibrations. Any CCSD(T) is Psi4 1.11's DLPNO, with MP2's correction to the basis limit and ωB97M-V's solvation. The separate reactants are the cluster alone, and the etchant with its waters, each at 1 mol/L but for water, which is pure. Every method's barrier is along the path whose top is the lowest found by ωB97M-V, though it may start from a minimum beside that path, and every method's highest free energy is on that same path, which needn't be the lowest by the other methods. These calculations missed their check against measurements. ωB97M-V's barriers are 13 kJ/mol (17%) off on average for molecules in water, and order 49 of 53 clearly different pairs rightly, but its differences are about as far off as the measured ones are large. Against films' etch rates it's 27 kJ/mol (30%) off for Si, Ge and their compounds, and 44 (54%) too low for metals' oxides. It orders only 24 of 35 clear pairs of films rightly, and wrongly makes nitride faster than silica in dilute HF, and Ge slower than Si in H₂O₂.", "A metal starts with at most four neighbours here, fewer than it has in many solids, and so may react far more easily than its film. Its levels include its uptake of water, which is taken to be fast, so they aren't like for like with a nonmetal's. It can take up only the case's own few waters, which it shares with any second metal, so it may still have too few.", {"for": ["OH⁻", "H₃O⁺ (hydrolysis)"], "about": "The continuum alone hydrates a small ion too weakly, so with few waters the separate reactants lie too high, by tens of kJ/mol where there are none, and the levels above them are too low. The barrier can still be much higher, with so little water to carry a proton or hydrate the group that leaves."}, {"for": ["OH⁻", "H₃O⁺ (hydrolysis)"], "about": "Water's own path also runs in such a bath, so a barrier above water's doesn't mean that this etchant slows the step."}, {"for": ["H₂O₂, as an oxidant"], "about": "In our oxidations by peroxides, ωB97M-V is on average 14 kJ/mol (about 12% of the barrier) above CCSD(T) at 100 highest saddles whose O–O is over 1.7 Å, by up to 49, but on average level with it at 292 shorter ones. So a barrier with a long O–O is probably too high, and its choice between two mechanisms with unlike O–O lengths is unreliable."}, {"for": ["H₂O₂, as an oxidant"], "about": "The products' complex is the lowest oxidised form that was found, which may lie further steps beyond the last saddle."}], "members": [{"member": "water", "ωB97M-V": 109.8, "PBE0-D3(BJ)": 91.9, "r²SCAN-D4": 85.5, "LC-ωPBE-D3(BJ)": 94.0, "CCSD(T)": 113.5, "ωB97M-V in C-PCM": 104.9}, {"member": "OH⁻", "ωB97M-V": 29.8, "PBE0-D3(BJ)": 25.4, "r²SCAN-D4": 16.5, "LC-ωPBE-D3(BJ)": 31.1, "CCSD(T)": 27.6, "ωB97M-V in C-PCM": -4.9}, {"member": "H₃O⁺ (hydrolysis)", "ωB97M-V": 21.7, "PBE0-D3(BJ)": 2.3, "r²SCAN-D4": 1.8, "LC-ωPBE-D3(BJ)": 4.6, "CCSD(T)": 25.8, "ωB97M-V in C-PCM": 3.5}, {"member": "HF", "ωB97M-V": 60.7, "PBE0-D3(BJ)": 47.3, "r²SCAN-D4": 41.4, "LC-ωPBE-D3(BJ)": 42.7, "CCSD(T)": 69.0, "ωB97M-V in C-PCM": 65.8}, {"member": "H₂O₂, as an oxidant", "ωB97M-V": 129.6, "PBE0-D3(BJ)": 113.1, "LC-ωPBE-D3(BJ)": 144.1, "CCSD(T)": 114.6, "ωB97M-V in C-PCM": 121.7}]}, {"quantity": "the free energy of the whole reaction with the neutral reagent, between separate molecules with no explicit water at 25 °C, in kJ/mol", "methods_and_checks": ["Each cluster is a free molecule, whose name gives the bond that breaks after a dash, or as atoms 1 and 2 of its SMILES, and one step's rate isn't a film's etch rate. The functionals' values are def2-TZVPD single points by PySCF 2.15.1, in SMD water unless another continuum is named, on B3LYP-D4's structures, which a learned potential proposed, and with B3LYP-D4's vibrations. Any CCSD(T) is Psi4 1.11's DLPNO, with MP2's correction to the basis limit and ωB97M-V's solvation. The separate reactants are the cluster alone, and the etchant with its waters, each at 1 mol/L but for water, which is pure.", "Against eight measured equilibria, ωB97M-V's net reactions are 28 kJ/mol (109%) too favourable for the four in which HF replaces a borate's OH, and 6 (47%) off on average for the rest.", {"for": ["HF"], "about": "Against the NBS tables (Wagman et al., J. Phys. Chem. Ref. Data 11, Suppl. 2, 1982), ωB97M-V in SMD hydrates a lone HF 14 kJ/mol (43%) too weakly, and a water 4 kJ/mol (16%) too strongly, which by itself makes the side with HF too high."}], "members": [{"member": "water", "ωB97M-V": 22.1, "PBE0-D3(BJ)": 33.1, "r²SCAN-D4": 24.9, "LC-ωPBE-D3(BJ)": 20.2, "CCSD(T)": 21.9, "ωB97M-V in C-PCM": 24.3}, {"member": "HF", "ωB97M-V": -19.4, "PBE0-D3(BJ)": -7.4, "r²SCAN-D4": -18.3, "LC-ωPBE-D3(BJ)": -23.5, "CCSD(T)": -17.1, "ωB97M-V in C-PCM": -15.3}, {"member": "H₂O₂, as an oxidant", "ωB97M-V": -296.6, "PBE0-D3(BJ)": -282.3, "r²SCAN-D4": -287.9, "LC-ωPBE-D3(BJ)": -300.1, "CCSD(T)": -305.8, "ωB97M-V in C-PCM": -290.0}], "agreement": {"margin": 4.0, "all methods": {"on_each_member's_sign": {"agree": 3, "disagree": 0}, "on_each_pair's_order": {"agree": 3, "disagree": 0}}, "PBE0-D3(BJ) against ωB97M-V": {"on_each_member's_sign": {"agree": 3, "disagree": 0}, "on_each_pair's_order": {"agree": 3, "disagree": 0}, "mean_difference": 12.4, "mean_absolute_difference_as_percent_of_the_mean_size": 11.0, "mean_absolute_difference_in_changes_between_members_as_percent_of_their_mean_size": 1.0}, "r²SCAN-D4 against ωB97M-V": {"on_each_member's_sign": {"agree": 3, "disagree": 0}, "on_each_pair's_order": {"agree": 3, "disagree": 0}, "mean_difference": 4.2, "mean_absolute_difference_as_percent_of_the_mean_size": 3.7, "mean_absolute_difference_in_changes_between_members_as_percent_of_their_mean_size": 2.4}, "LC-ωPBE-D3(BJ) against ωB97M-V": {"on_each_member's_sign": {"agree": 3, "disagree": 0}, "on_each_pair's_order": {"agree": 3, "disagree": 0}, "mean_difference": -3.17, "mean_absolute_difference_as_percent_of_the_mean_size": 2.8, "mean_absolute_difference_in_changes_between_members_as_percent_of_their_mean_size": 0.7}, "CCSD(T) against ωB97M-V": {"on_each_member's_sign": {"agree": 3, "disagree": 0}, "on_each_pair's_order": {"agree": 3, "disagree": 0}, "mean_difference": -2.37, "mean_absolute_difference_as_percent_of_the_mean_size": 3.5, "mean_absolute_difference_in_changes_between_members_as_percent_of_their_mean_size": 3.6}, "ωB97M-V in C-PCM against ωB97M-V": {"on_each_member's_sign": {"agree": 3, "disagree": 0}, "on_each_pair's_order": {"agree": 3, "disagree": 0}, "mean_difference": 4.3, "mean_absolute_difference_as_percent_of_the_mean_size": 3.8, "mean_absolute_difference_in_changes_between_members_as_percent_of_their_mean_size": 1.4}}}]}